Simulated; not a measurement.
{"formula": "NbIrGe", "space_group": "F-43m", "property": "elastic stiffness", "method": {"name": "r²SCAN, from the stresses under strains of about 1% with the atoms relaxed, at 0 K", "program": "dft", "known_error": "In our tests of r²SCAN on semiconductors and insulators without moments, the bulk modulus was typically 6% from the measured one (167 crystals), and the shear modulus 4%, mostly too high (57)."}, "notes": ["The constants are the independent ones, in Voigt's notation.", "The first three moduli are a polycrystal's, as Hill's means of Reuss's and Voigt's bounds, and they give the sound speeds and the Debye temperature. The hydrostatic bulk modulus is a single crystal's, in the limit of zero pressure. The minimum conductivity is Cahill's estimate of what vibrations alone would carry in the same solid fully disordered, at high temperature, and isn't the crystal's.", "An elastically stable crystal can still have unstable vibrations.", "The values leave out spin–orbit coupling.", "The remaining notes are on the crystal's structure and ground state.", "In an intermetallic compound, boride, carbide or silicide of a transition metal, the gap in r²SCAN can be too wide as well as too narrow."], "structure": {"cell": {"a": 5.987}, "sites": [["Nb", "4a", 0, 0, 0], ["Ir", "4c", 0.25, 0.25, 0.25], ["Ge", "4b", 0.5, 0.5, 0.5]], "relaxed_in": "r²SCAN", "starting_structure": "a calculated one from the Alexandria database"}, "values": {"bulk_modulus_GPa": 206, "shear_modulus_GPa": 84.0, "young_modulus_GPa": 222, "poisson_ratio": 0.32, "elastically_stable": true, "elastic_constants_GPa": {"C11": 290, "C12": 163, "C44": 102}, "density_g_per_cm3": 11.1, "hydrostatic_bulk_modulus_GPa": 206, "bulk_modulus_bounds_GPa": [206, 206], "shear_modulus_bounds_GPa": [81.8, 86.3], "universal_anisotropy_index": 0.28, "bulk_over_shear_modulus": 2.45, "young_moduli_along_x_y_z_GPa": [172, 172, 172], "linear_compressibilities_along_x_y_z_per_TPa": [1.62, 1.62, 1.62], "longitudinal_sound_speed_km_per_s": 5.36, "transverse_sound_speed_km_per_s": 2.75, "mean_sound_speed_km_per_s": 3.09, "debye_temperature_K": 351, "minimum_lattice_thermal_conductivity_W_per_m_K": 0.88}, "ground_state": {"method": "r²SCAN", "program": "dft", "energy_above_hull_meV_per_atom": 0, "magnetic_order": "none"}, "run_times": {"this_property": ["r²SCAN relaxation in a fixed cell for the elastic constants, 2 runs (3 atoms, 1,024 k-points, 4 steps): 18 to 20 s each on 4 vCPUs (AMD EPYC)."]}}